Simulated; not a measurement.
{"formula": "RbHgAuS2", "space_group": "P2/c", "property": "spin–orbit splittings at the band edges", "method": {"name": "r²SCAN with spin–orbit coupling", "program": "dft", "known_error": "In our tests on 11 semiconductors with no atom heavier than tellurium, r²SCAN's split-off energies were typically 5% under the measured ones (in Carrier and Wei, arXiv:cond-mat/0403409), while its gaps are usually too narrow, and its spin splittings have had only one test against measurement (Sakano et al., arXiv:1205.3005)."}, "notes": ["The bands, and so the gap, were made self-consistent with spin–orbit coupling, with no atom moved.", "The crystal has an inversion, which with time reversal keeps every level twofold, so no band's spins are split.", "Coordinates of k are in the reciprocal axes of the conventional cell.", "The remaining notes are on the crystal's structure and ground state.", "The gap in r²SCAN+rVV10 is typically 20 to 30% too narrow, by our tests."], "values": {"r²SCAN_gap_without_the_coupling_eV": 1.84, "r²SCAN_gap_with_the_coupling_eV": 1.81, "valence_top_at": "zone-boundary point k = (0.5, 0.5, 0)", "conduction_bottom_at": "near k = (0, 0.1, 0)", "valence_spin_splitting_meV": 0, "valence_spin_splitting_coefficient_α_eV_Å": 0, "conduction_spin_splitting_meV": 0, "conduction_spin_splitting_coefficient_α_eV_Å": 0}, "structure": {"cell": {"a": 6.958, "b": 5.684, "c": 7.209, "beta": 107.03}, "sites": [["Rb", "2e", 0, 0.2887, 0.25], ["Hg", "2f", 0.5, 0.985, 0.25], ["Au", "2b", 0.5, 0.5, 0], ["S", "4g", 0.2682, 0.1987, 0.9398]], "relaxed_in": "r²SCAN+rVV10", "starting_structure": "a calculated one from the Alexandria database"}, "ground_state": {"method": "r²SCAN+rVV10", "program": "dft", "energy_above_hull_meV_per_atom": 20, "magnetic_order": "none"}, "notes_on_the_results": {"notes": ["Without the coupling, neither edge is a threefold level that lies clear of the other bands, so no split-off energy is given."]}, "run_times": {"this_property": ["r²SCAN single point, 2 runs (10 atoms): 16 s (36 k-points) and 35 s (150 k-points) on 4 vCPUs (Intel Xeon).", "r²SCAN single point with band energies (10 atoms, 36 k-points, bands at 99 k-points): 6 s on 16 vCPUs (AMD EPYC).", "r²SCAN single point with band energies, 2 runs (10 atoms, 36 k-points): 17 s (bands at 9 k-points) and 30 s (bands at 44 k-points) on 4 vCPUs (Intel Xeon).", "r²SCAN+SOC single point with band energies (10 atoms, 36 k-points, with a search for the band edges over many further k-points): 14 s on 16 vCPUs (Intel Xeon).", "Together these used 12 vCPU-minutes."]}}